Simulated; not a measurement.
{"formula": "Ho2O2Se", "space_group": "P-3m1", "property": "large polarons", "method": {"name": "r²SCAN, by Fröhlich's model and Feynman's solution of it, from the band masses, the Born charges and the vibrations at Γ", "program": "our DFT code", "known_error": "In our tests on six simple semiconductors and halides, the electrons' coupling lay within 20% of the value that follows from measurements in five (listed by Devreese, arXiv:cond-mat/0004497) and was half of it in CuCl (whose measured phonon we took from memory), and holes, edges of d or f bands and compounds of Pb, Bi or Po weren't tested; none of those tests used our PAW files with 4f in the core."}, "notes": ["Spin–orbit coupling is left out. Where an edge is made of the levels of Se, other than s levels, it can change that carrier's mass severalfold, and the other values change with the mass.", "With 4f held in the core, the band edges are those of the other electrons, and the real crystal may have a 4f level between them.", "Masses are in electron masses, at the polar phonons' energy from each band edge, and α is the Fröhlich coupling. The model leaves out short-range forces, which can trap a carrier whatever its α.", "The remaining notes are on the crystal's structure and ground state.", "Ho is calculated as trivalent, with its 4f electrons held in the core, so their moment and levels are left out. Its PAW file is pslibrary's, regenerated with an added f projector that was set by agreement with VASP.", "The gap in r²SCAN is usually too narrow, but the 4f levels that are left out, above all Pr's and Tb's, can really lie inside a wide gap, and make the real one narrower still."], "structure": {"cell": {"a": 3.8, "c": 6.754}, "sites": [["Ho", "2d", "1/3", "2/3", 0.2915], ["O", "2d", "1/3", "2/3", 0.6253], ["Se", "1a", 0, 0, 0]], "relaxed_in": "r²SCAN", "starting_structure": "a measured one from the Crystallography Open Database"}, "values": {"electron_frohlich_coupling": 1.59, "electron_polaron_binding_meV": 82, "electron_polaron_mass_m_e": 0.83, "hole_frohlich_coupling": 1.92, "hole_polaron_binding_meV": 100, "hole_polaron_mass_m_e": 1.2, "mean_longitudinal_polar_phonon_meV": 51}, "ground_state": {"method": "r²SCAN", "program": "our DFT code", "energy_above_hull_meV_per_atom": 0, "magnetic_order_without_4f_moments": "none"}, "notes_on_the_results": {"notes": ["ε∞ is 5.10 and ε₀ is 13.2, and 1/ε∞ − 1/ε₀, as a mean over directions, is 0.120. The longitudinal polar modes that screen most lie between 23 and 68 meV.", "Electrons, at K: the conductivity mass is 0.62, and α uses ⟨√m⟩² = 0.62. Summed over the polar modes, α is 1.59, and with a mean phonon of 51 meV the length √(ħ/2mω) is 11.0 Å. The polaron is bound by 82.1 meV, and its mass is 0.83. Another valley at Γ, 0.13 eV further from the gap, is left out.", "Holes, at A: the conductivity mass is 0.76, and α uses ⟨√m⟩² = 0.91, over 2 bands. Summed over the polar modes, α is 1.92, and with a mean phonon of 51 meV the length √(ħ/2mω) is 9.1 Å. The polaron is bound by 100 meV, and its mass is 1.2. With the band's anisotropy, the coupling is taken to add to the polaron's mass as α = 2.16 would in a round band. The bands' mixing, which is left out, would make the polaron heavier. By direction and band, the masses run from about 0.31 to 7.3 or more, so one mass stands for them only roughly.", "The remaining notes are on the crystal's structure and ground state.", "An estimate puts this formula's other structure higher. It rests on a stored DFT result in VASP's r²SCAN+rVV10, shifted by a fit to the scale of our DFT code's r²SCAN. Only the shift depends on a structure that a learned potential relaxed."]}, "run_times": {"this_property": ["Our DFT code, r²SCAN DFPT Γ-point phonons, permittivity and Born charges with their ground state (5 atoms, 196 k-points, 256-point k-mesh for the field's response in a reduced basis, 864-point k-mesh for the sum of the electric susceptibility): 2.6 min on 4 vCPUs (AMD EPYC).", "Our DFT code, r²SCAN single point with band energies, 4 runs (5 atoms, 144 k-points): from 5 s (bands at 4 k-points) to 8 s (bands at 70 k-points) on 4 vCPUs (AMD EPYC), summing to 26 s.", "Together these used 12 vCPU-minutes."]}}